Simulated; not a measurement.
{"formula": "Y2TiIr4Ga3", "space_group": "P-4m2", "property": "orbital make-up of the electronic states", "method": {"name": "r²SCAN, with Löwdin's projections of the states", "program": "our DFT code", "known_error": "In our tests on 61 crystals, our DFT code and VASP agreed within 0.05 eV on a centre and 1 point on a share nine times in ten, but another choice of orbitals often changes a share by 10 to 60% of itself, and typically moves a centre by 0.1 eV, or by 0.3 for an early metal's d and 0.7 for a metal's p."}, "notes": ["Our DFT code projects the states on free atoms' orbitals, made orthogonal by Löwdin's method, and our own script averages over energy, so counts and shares are approximate.", "A shell's centre is the mean energy of the middle 80% of its filled states, over all its element's atoms, and its marks are the means around their 10% and 90% points. Its count includes its share of the bonds, so a formally empty shell has one too.", "Energies are from the Fermi level, and states are counted down to −12 eV, or −17 for Y 4d, Ti 3d, Ga 4s and Ga 4p. A shell may have gaps between its marks, so its centre is a mean and needn't be a level. Weight in a distant band can pull a mark far out, and the centre too.", "Densities of states are of both spins, and are converged to about 5%, except beside narrow peaks and in dips. Those at the Fermi level are averaged over about 0.1 eV, so beside a steep edge they take in its tail.", "The rest of the states lies in shells that aren't named, such as most elements' outer s, or in no orbital, as between the atoms. Most metals' empty p shells aren't projected on, so their neighbours' counts and shares take in part of that weight.", "The d shell of Y is wide enough to take in part of the neighbours' states, so its weight in the filled states and at the Fermi level can be too high.", "These states are calculated without spin–orbit coupling, which would split Ir 5d."], "values": {"filled_shells": {"Y 4d": {"electrons_per_atom": 1.9, "centre_eV": -2.81, "lower_mark_eV": -6.6, "upper_mark_eV": -0.4}, "Ti 3d": {"electrons_per_atom": 2.7, "centre_eV": -2.37, "lower_mark_eV": -4.4, "upper_mark_eV": -0.3}, "Ir 5d": {"electrons_per_atom": 8.1, "centre_eV": -2.79, "lower_mark_eV": -4.6, "upper_mark_eV": -1.2}, "Ga 4s": {"electrons_per_atom": 1.2, "centre_eV": -7.36, "lower_mark_eV": -8.9, "upper_mark_eV": -2.8}, "Ga 4p": {"electrons_per_atom": 2.4, "centre_eV": -3.42, "lower_mark_eV": -5.7, "upper_mark_eV": -0.6}}, "states_at_the_fermi_level_per_eV_per_atom": 0.49, "mean_states_per_eV_per_atom_in_ranges_from_the_fermi_level": {"−1.5 to 0 eV": 0.61, "−0.3 to 0 eV": 0.5, "0 to 0.3 eV": 0.55, "0 to 1.5 eV": 0.6}, "shares_at_the_fermi_level_percent": {"Ir 5d": 27, "Ga 4p": 22, "Y 4d": 22, "Ti 3d": 16, "Ga 4s": 3, "the rest": 9}, "states_at_the_fermi_level_per_eV_per_atom_of_its_element": {"Y 4d": 0.54, "Ti 3d": 0.81, "Ir 5d": 0.34, "Ga 4s": 0.052, "Ga 4p": 0.36}}, "structure": {"cell": {"a": 4.125, "c": 10.647}, "sites": [["Y", "2g", 0, 0.5, 0.2722], ["Ti", "1a", 0, 0, 0], ["Ir", "1c", 0.5, 0.5, 0.5], ["Ir", "1d", 0, 0, 0.5], ["Ir", "2g", 0, 0.5, 0.8601], ["Ga", "1b", 0.5, 0.5, 0], ["Ga", "2g", 0, 0.5, 0.6274]], "relaxed_in": "r²SCAN", "starting_structure": "a calculated one from the Alexandria database"}, "ground_state": {"method": "r²SCAN", "program": "our DFT code", "energy_above_hull_meV_per_atom": 73, "magnetic_order": "none"}, "notes_on_the_results": {"notes": ["Within 1.5 eV of the Fermi level the density of states, per eV and atom and averaged over about 0.1 eV, is highest (1.03) at the lower end of that range. Within 1.5 eV of the Fermi level it is lowest (0.11) at the upper end of that range."]}, "run_times": {"this_property": ["Our DFT code, r²SCAN single point with density of states (10 atoms, 324 k-points, 1,792-point k-mesh for the density of states): 73 s on 16 vCPUs (Intel Xeon)."]}}